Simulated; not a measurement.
{"formula": "Ac2MnIrO8", "space_group": "P-1", "property": "effective masses", "method": {"name": "r²SCAN+U without spin–orbit coupling or phonons, as the bare bands' conductivity masses, averaged over each edge's carriers at 300 K", "program": "The DFT code and BoltzTraP2 26.3.1", "known_error": "We have no test on magnets, whose masses depend strongly on the functional and the U."}, "notes": ["A carrier's mass is the harmonic mean over directions.", "The distance to the next band is the least at one k-point, among the states within 0.1 eV of the edge.", "Spin–orbit coupling on its heavy atoms can change the masses markedly.", "The moments are held in their order, which a real crystal may have lost at 300 K. Another order, even of nearly the same energy, can halve or double a heavy mass.", "Values are capped at 50 mₑ. A heavier mass is only rough, and the interpolation's noise can make it far too light.", "These masses can depend strongly on the U, and with the same U two codes differed by a quarter in one of our tests. Real carriers in such a crystal may hop as small polarons, which are left out.", "The remaining notes are on the crystal's structure and ground state.", "The ground state's two gaps alone don't show whether spin–orbit coupling has inverted the bands.", "The magnetic orders were compared without spin–orbit coupling, which is strong on Ir, and can change which is lowest.", "r²SCAN+U can choose the wrong magnetic order, or give one to a crystal that really has none."], "caution": "Some of these results are doubtful; see the notes after them.", "structure": {"cell": {"a": 5.249, "b": 5.949, "c": 6.306, "alpha": 77.66, "beta": 68.28, "gamma": 76.9}, "sites": [["Mn", "1a", 0, 0, 0], ["Ac", "2i", 0.3685, 0.8232, 0.3436], ["Ir", "1c", 0, 0.5, 0], ["O", "2i", 0.1968, 0.0383, 0.6754], ["O", "2i", 0.2105, 0.7003, 0.0518], ["O", "2i", 0.2263, 0.1805, 0.0508], ["O", "2i", 0.2256, 0.5199, 0.6927]], "relaxed_in": "r²SCAN+U (U = 1.7 eV on Mn)", "starting_structure": "a calculated one from the Alexandria database"}, "values": {"electron_mass_mₑ": 3.0, "electron_masses_by_direction_mₑ": {"at 8° from b": 1.4, "at 11° from [10−1]": 4.0, "at 17° from [101]": 28}, "electron_density_of_states_mass_mₑ": 3.9, "effective_density_of_conduction_states_at_300_K_per_cm3": 1.9e+20, "distance_to_the_next_conduction_band_of_its_spin_eV": 0.23, "hole_mass_mₑ": 2.2, "hole_masses_by_direction_mₑ": {"along b": 0.75, "at 18° from [101]": 22, "at 2° from [10−1]": "over 50"}, "hole_density_of_states_mass_mₑ": 6.1, "effective_density_of_valence_states_at_300_K_per_cm3": 3.8e+20, "distance_to_the_next_valence_band_of_its_spin_eV": 0.14}, "ground_state": {"method": "r²SCAN+U", "program": "dft", "energy_above_hull_meV_per_atom": 67, "magnetic_order": "antiferromagnetic", "kind_of_order_is_decided_in_this_method": false}, "notes_on_the_results": {"notes": ["Holes: 0.75 mₑ along b, 22.0 at 18° from [101] and 57 at 2° from [10−1], with a harmonic mean of 2.15. Their density-of-states mass, with all bands and valleys, is 6.07 mₑ. At the edge's own wavevector, the next band of its spin lies 0.25 eV lower. Among the states within 0.1 eV of the edge, that vertical distance falls to about 0.14 eV.", "HSE06 puts a band edge in another valley, so the masses may differ from these.", "The gap of these bands, 0.15 eV, is well under HSE06's, 1.09, but HSE06 can overstate the gaps of such compounds, so either may be the nearer.", "The real crystal may be a metal, without these band edges.", "The magnetic cell is twice as large as the crystal's primitive cell. That folds the bands, so the next band can be the same one, brought from another wavevector.", "The remaining notes are on the crystal's structure and ground state.", "The magnetic order is undecided, since the lowest states are too close to rank with confidence.", "The crystal has moments on Ir, which has no U, and in our tests on such compounds so narrow a gap in r²SCAN+U was typically a seventh of HSE06's."]}, "run_times": {"this_property": ["r²SCAN+U single point with band energies, 6 runs (24 atoms, 280 k-points, spin-polarised): from 3.7 min (bands at 1 k-point) to 7.0 min (bands at 320 k-points) on 16 vCPUs (Intel Xeon), summing to 36 min.", "BoltzTraP2, band interpolation and Boltzmann transport (24 atoms, 10 bands, 612 irreducible k-points): 9 s on 4 vCPUs (AMD EPYC).", "Together these used 9.7 vCPU-hours."]}}